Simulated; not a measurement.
{"formula": "C29H33BNO2P", "space_group": "P1", "property": "relaxed structure and formation energy", "method": {"name": "r²SCAN+rVV10", "program": "dft", "known_error": "On molecular and organic crystals with hydrogen in our tests, none with a Hubbard U, it put 14 formation energies 0.1 eV per atom below their measured enthalpies, and made volumes 5% too small, on average. Its competing phases and elements may have used any of our builds. Put on one zero, their energies agreed within 0.13 meV per atom in nine of ten, but about one magnetic run in fifty ended in another state."}, "notes": ["The hull is built from a list of measured and predicted phases of these elements, in the same method. Most of those were relaxed by a learned potential and then loosely by DFT, which in a few left the potential's cell as it was.", "The formation energy leaves out zero-point energy, which matters with so much hydrogen.", "The cohesive energy is relative to free atoms, and not to free molecules.", "An organic compound can lie far above the hull and still keep, since its bonds change only over high barriers.", "The groups are judged by their atoms' distances, and leave out bonds to metals.", "A label such as C1 counts that element's sites, in the structure's order.", "Our list of phases has no other structure of this formula, so none was compared.", "In a crystal of molecules, the gap in r²SCAN+rVV10 was typically 35 to 45% narrower than by G₀W₀ in our tests."], "structure": {"cell": {"a": 7.594, "b": 9.191, "c": 10.246, "alpha": 95.06, "beta": 108.44, "gamma": 110.58}, "sites": [["C", "1a", 0, 0, 0], ["C", "1a", -0.0159, 0.3808, 0.9256], ["C", "1a", 0.0137, -0.0003, 0.6391], ["C", "1a", 0.0303, 0.3827, 0.3045], ["C", "1a", 0.0581, 0.995, 0.1422], ["C", "1a", 0.0525, 0.1588, 0.6849], ["C", "1a", 0.1266, 0.3114, 0.4], ["C", "1a", 0.1339, 0.5412, 0.3042], ["C", "1a", 0.1607, 0.9419, 0.6972], ["C", "1a", 0.2, 0.7233, 0.9911], ["C", "1a", 0.2135, 0.4528, 0.9689], ["C", "1a", 0.2377, 0.2615, 0.7885], ["C", "1a", 0.2799, 0.4329, 0.8429], ["C", "1a", 0.3243, 0.3975, 0.4963], ["C", "1a", 0.3318, 0.6288, 0.3977], ["C", "1a", 0.3471, 0.0441, 0.7997], ["C", "1a", 0.3855, 0.2031, 0.8449], ["C", "1a", 0.4267, 0.5564, 0.4957], ["C", "1a", 0.4382, 0.7984, 0.3976], ["C", "1a", 0.4461, 0.9148, 0.4988], ["C", "1a", 0.5289, 0.0755, 0.4988], ["C", "1a", 0.5251, 0.8458, 0.2978], ["C", "1a", 0.6068, 0.1228, 0.3963], ["C", "1a", 0.6068, 0.0084, 0.2982], ["C", "1a", 0.6573, 0.8236, 0.9599], ["C", "1a", 0.7142, 0.8187, 0.1024], ["C", "1a", 0.7261, 0.5755, 0.6752], ["C", "1a", 0.8002, 0.9136, 0.9088], ["C", "1a", 0.9166, 0.9036, 0.1929], ["H", "1a", 0.0485, 0.1884, 0.4023], ["H", "1a", 0.0588, 0.5992, 0.2319], ["H", "1a", 0.0567, 0.6904, 0.0077], ["H", "1a", 0.1109, 0.07, 0.96], ["H", "1a", 0.1302, 0.8177, 0.6615], ["H", "1a", 0.1704, 0.7173, 0.8791], ["H", "1a", 0.2106, 0.4773, 0.6542], ["H", "1a", 0.214, 0.062, 0.2136], ["H", "1a", 0.2777, 0.3898, 0.0433], ["H", "1a", 0.2942, 0.8466, 0.0478], ["H", "1a", 0.3833, 0.8772, 0.5773], ["H", "1a", 0.3965, 0.3395, 0.5699], ["H", "1a", 0.4451, 0.5005, 0.8839], ["H", "1a", 0.4633, 0.0005, 0.8447], ["H", "1a", 0.5304, 0.2828, 0.9254], ["H", "1a", 0.532, 0.1626, 0.579], ["H", "1a", 0.5012, 0.7569, 0.8883], ["H", "1a", 0.4979, 0.4385, 0.2656], ["H", "1a", 0.6678, 0.2476, 0.3925], ["H", "1a", 0.6678, 0.4907, 0.1447], ["H", "1a", 0.671, 0.0459, 0.2201], ["H", "1a", 0.6504, 0.5251, 0.7457], ["H", "1a", 0.7449, 0.4826, 0.6134], ["H", "1a", 0.7782, 0.6185, 0.3434], ["H", "1a", 0.7552, 0.9156, 0.7976], ["H", "1a", 0.8733, 0.6693, 0.7382], ["H", "1a", 0.8752, 0.3176, 0.2314], ["H", "1a", 0.8682, 0.9203, 0.5595], ["H", "1a", 0.9118, 0.4313, 0.8431], ["H", "1a", 0.9242, 0.2524, 0.8852], ["H", "1a", 0.963, 0.8987, 0.3037], ["H", "1a", 0.9388, 0.2044, 0.6394], ["H", "1a", 0.9438, 0.4012, 0.0166], ["B", "1a", 0.6262, 0.5405, 0.2402], ["P", "1a", 0.5322, 0.6973, 0.1706], ["O", "1a", 0.1835, 0.5013, 0.7381], ["O", "1a", 0.6181, 0.6499, 0.5854], ["N", "1a", 0.303, 0.621, 0.0437]], "relaxed_in": "r²SCAN+rVV10", "before_relaxation": {"source": "a measured one from the Crystallography Open Database", "space_group": "P1", "cell": {"a": 7.767, "b": 9.396, "c": 10.318, "alpha": 94.82, "beta": 108.86, "gamma": 110.95}, "sites": [["C", "1a", 0, 0, 0], ["C", "1a", 0.0005, 0.3872, 0.9305], ["C", "1a", 0.0316, 0.0118, 0.6434], ["C", "1a", 0.041, 0.3954, 0.3097], ["C", "1a", 0.0579, 0.9942, 0.1405], ["C", "1a", 0.0644, 0.1662, 0.6868], ["C", "1a", 0.1404, 0.3253, 0.4016], ["C", "1a", 0.1425, 0.5501, 0.3077], ["C", "1a", 0.1811, 0.962, 0.7031], ["C", "1a", 0.2105, 0.7264, 0.9906], ["C", "1a", 0.2258, 0.4614, 0.9686], ["C", "1a", 0.2443, 0.2716, 0.7884], ["C", "1a", 0.2824, 0.4404, 0.8401], ["C", "1a", 0.3368, 0.4089, 0.4927], ["C", "1a", 0.3398, 0.6351, 0.3958], ["C", "1a", 0.3613, 0.0659, 0.8028], ["C", "1a", 0.3931, 0.2205, 0.8459], ["C", "1a", 0.4369, 0.5646, 0.4903], ["C", "1a", 0.444, 0.8025, 0.3929], ["C", "1a", 0.4459, 0.917, 0.4891], ["C", "1a", 0.5265, 0.0736, 0.4885], ["C", "1a", 0.5318, 0.8489, 0.2958], ["C", "1a", 0.6067, 0.1203, 0.3894], ["C", "1a", 0.611, 0.0085, 0.2951], ["C", "1a", 0.6615, 0.8317, 0.9604], ["C", "1a", 0.7179, 0.8251, 0.1014], ["C", "1a", 0.7412, 0.5836, 0.6597], ["C", "1a", 0.8031, 0.9191, 0.9096], ["C", "1a", 0.9182, 0.9063, 0.1913], ["H", "1a", 0.0745, 0.2211, 0.4021], ["H", "1a", 0.0766, 0.5974, 0.246], ["H", "1a", 0.0926, 0.6978, 0.0117], ["H", "1a", 0.0938, 0.0586, 0.9662], ["H", "1a", 0.1595, 0.8582, 0.6758], ["H", "1a", 0.1742, 0.7123, 0.8907], ["H", "1a", 0.1806, 0.4791, 0.6563], ["H", "1a", 0.1904, 0.0491, 0.201], ["H", "1a", 0.2866, 0.4141, 0.0343], ["H", "1a", 0.2968, 0.834, 0.0353], ["H", "1a", 0.3913, 0.887, 0.5556], ["H", "1a", 0.4017, 0.3616, 0.5551], ["H", "1a", 0.4196, 0.5041, 0.8693], ["H", "1a", 0.4622, 0.0326, 0.8415], ["H", "1a", 0.515, 0.2901, 0.9138], ["H", "1a", 0.527, 0.1476, 0.5545], ["H", "1a", 0.5291, 0.7777, 0.8996], ["H", "1a", 0.5376, 0.4756, 0.2619], ["H", "1a", 0.6569, 0.2253, 0.3861], ["H", "1a", 0.6654, 0.5027, 0.1685], ["H", "1a", 0.6677, 0.04, 0.23], ["H", "1a", 0.6819, 0.5422, 0.7243], ["H", "1a", 0.742, 0.5001, 0.5998], ["H", "1a", 0.7563, 0.6043, 0.322], ["H", "1a", 0.7648, 0.9229, 0.8152], ["H", "1a", 0.8755, 0.6589, 0.7112], ["H", "1a", 0.9082, 0.3397, 0.2503], ["H", "1a", 0.9104, 0.9423, 0.5748], ["H", "1a", 0.9373, 0.4323, 0.8599], ["H", "1a", 0.9504, 0.2765, 0.895], ["H", "1a", 0.9579, 0.9014, 0.2854], ["H", "1a", 0.964, 0.1996, 0.6471], ["H", "1a", 0.9723, 0.4061, 0.0127], ["B", "1a", 0.6369, 0.5527, 0.2392], ["P", "1a", 0.5397, 0.7043, 0.1692], ["O", "1a", 0.1771, 0.5015, 0.7348], ["O", "1a", 0.6288, 0.6571, 0.5761], ["N", "1a", 0.314, 0.6275, 0.0423]]}}, "values": {"formation_energy_eV_per_atom": -0.082, "energy_above_hull_meV_per_atom": 217, "cohesive_energy_eV_per_atom": 4.87, "band_gap_eV": 3.49, "gap_is_direct": false, "least_direct_gap_eV": 3.57, "density_g_per_cm3": 1.26, "volume_Å3_per_atom": 9.24, "magnetic_order": "none", "covalent_groups_of_non_metals_per_formula_unit": {"C29H33BNO2P": 1}, "dimensions_of_bonding": 0, "is_polar": true, "nearest_neighbours_Å": {"H–O": 0.97, "C–H": 1.08, "H–B": 1.21, "C–O": 1.35, "C–C": 1.38, "C–N": 1.46, "P–N": 1.66}, "neighbours": {"C1, C3, C4, C5, C6, C7, C8, C9, C14, C16, C17, C20, C21, C23, C24, C25, C28 and C29": "1 H at 1.08 to 1.09 Å and 2 C at 1.38 to 1.40 Å (C–C–C 119 to 121°)", "C2": "3 H at 1.09 Å and 1 C at 1.52 Å", "C10": "3 H at 1.09 Å and 1 N at 1.46 Å", "C11": "1 H at 1.09 Å, 1 N at 1.47 Å and 2 C at 1.52 and 1.55 Å", "C12, C15 and C19": "3 C at 1.39 to 1.51 Å", "C13": "1 H at 1.10 Å, 1 O at 1.43 Å and 2 C at 1.51 and 1.55 Å", "C18": "1 O at 1.35 Å and 2 C at 1.39 and 1.40 Å", "C22 and C26": "2 C at 1.40 Å (119° apart) and 1 P at 1.82 to 1.83 Å", "C27": "3 H (2 at 1.09 and 1 at 1.10 Å) and 1 O at 1.42 Å", "H1, H2, H3, H4, H5, H6, H8, H9, H10, H11, H12, H13, H14, H15, H16, H17, H19, H21, H22, H23, H25, H26, H27, H28, H29, H30, H31, H32 and H33": "1 C at 1.08 to 1.10 Å", "H7": "1 O at 0.97 Å", "H18, H20 and H24": "1 B at 1.21 to 1.22 Å", "B": "3 H (2 at 1.21 and 1 at 1.22 Å) and 1 P at 1.92 Å", "P": "1 N at 1.66 Å, 2 C at 1.82 and 1.83 Å and 1 B at 1.92 Å", "O1": "1 H at 0.97 Å and 1 C at 1.43 Å", "O2": "2 C at 1.35 and 1.42 Å (117° apart)", "N": "2 C at 1.46 and 1.47 Å (119° apart) and 1 P at 1.66 Å"}, "lowest_mixture_of_other_formulas": [{"formula": "CH4", "space_group": "I-43m", "share_of_atoms": 0.611, "formation_energy_eV_per_atom": -0.258, "structure_is_from": "the Materials Project"}, {"formula": "C", "share_of_atoms": 0.311}, {"formula": "BPO4", "space_group": "I-4", "share_of_atoms": 0.045, "formation_energy_eV_per_atom": -2.519, "structure_is_from": "the Materials Project"}, {"formula": "BN", "space_group": "P6_3/mmc", "share_of_atoms": 0.015, "formation_energy_eV_per_atom": -1.409, "structure_is_from": "the Materials Project"}, {"formula": "PN2H", "space_group": "P2_12_12_1", "share_of_atoms": 0.015, "formation_energy_eV_per_atom": -0.521, "structure_is_from": "the Materials Project"}, {"formula": "P", "share_of_atoms": 0.004}], "energy_above_that_mixture_meV_per_atom": 217}, "measured": ["Measured at 150 K: a = 7.767 Å, b = 9.396 Å, c = 10.318 Å, α = 94.82°, β = 108.86° and γ = 110.95° (Journal of Organic Chemistry, 2013; COD 4028239). The relaxed volume is 4.5% smaller. In the measured cell, the relaxed fractional coordinates put every atom but H within 0.18 Å of its measured place, and every H within 0.32 Å. A measured place of H is often rough, above all where it was found with X-rays, which hardly see H and put it too near the atom that it is bonded to."], "notes_on_the_results": {"notes": ["DFT reaches this structure both by itself and after a learned potential has taken the relaxation's first steps. No distortion of lower symmetry was looked for, except any that an order of spins or orbitals brings, so the crystal may be unstable against one.", "The strongest bonds, judged by their lengths, form separate C₂₉H₃₃BPO₂N groups, and the shortest contact between those is H–H at 2.12 Å. Between atoms other than H it is C–O at 3.19 Å.", "The formation energy is relative to graphite, H₂ molecules, α-rhombohedral B, black P (measured enthalpies usually start from red P or else from white P, which lies higher), O₂ molecules and N₂ molecules.", "No moments survive from a start with parallel spins.", "The band gap is indirect, from the zone-boundary point k = (0.5, −0.5, 0) to the zone-boundary point k = (0.5, 0, 0). The least direct gap lies at a point near k = (0.38, 0.25, −0.06). Here k is in the reciprocal axes of the conventional cell."]}, "run_times": {"relaxation_and_ground_state": ["The learned potential PET-MAD, first guess at the structure, which DFT may not use (67 atoms): 1.8 min on 4 vCPUs (AMD EPYC).", "r²SCAN+rVV10 single point, 2 runs (67 atoms, 18 k-points, spin-polarised): 22 to 27 s each on 16 vCPUs.", "r²SCAN+rVV10 relaxation, 3 runs (67 atoms): from 29 s (12 k-points, 11 steps) to 73 s (72 k-points, 2 steps) on 16 vCPUs, summing to 2.7 min.", "r²SCAN+rVV10 single point with band energies, 3 runs (67 atoms, 18 k-points): from 29 s (bands at 78 k-points) to 30 s (bands at 30 k-points) on 16 vCPUs (AMD EPYC), summing to 89 s.", "Together these used 86 vCPU-minutes."]}}